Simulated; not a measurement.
{"formula": "Mg2Cu2Au3", "space_group": "Cmmm", "property": "Bader charges", "method": {"name": "r²SCAN, with Bader's analysis of the density", "program": "our DFT code", "known_error": "In our tests on over 100 crystals, our DFT code's and VASP's mean charges of an element differed by 0.01 e in the median, and by about 0.3 e at most, in perchlorates, where our DFT code's match a calculation with all the electrons."}, "notes": ["Sites are numbered by element in the order of the structure's list, and are given only where an element's atoms differ by 0.05 e or more.", "A Bader charge is not an oxidation state: in a salt it's usually smaller, and in an alloy it also counts how the atoms share the space.", "Our own script averages the atoms' charges, and gives any maximum of the density on a bond between two like atoms of a non-metal or metalloid to those atoms.", "Electrons between the atoms, as in an electride, count as an atom's unless the density has a maximum there.", "The values leave out spin–orbit coupling."], "values": {"mean_charges_e": {"Mg": 1.6, "Cu": 0.13, "Au": -1.15}, "charges_of_unlike_sites_e": {"Au1": -1.63, "Au2": -0.91}, "mean_basin_volumes_Å3": {"Mg": 5.8, "Cu": 12.1, "Au": 25.3}}, "structure": {"cell": {"a": 3.858, "b": 19.629, "c": 2.947}, "sites": [["Mg", "4i", 0, 0.079, 0], ["Cu", "4i", 0, 0.215, 0], ["Au", "2c", 0.5, 0, 0.5], ["Au", "4j", 0, 0.3404, 0.5]], "relaxed_in": "r²SCAN", "starting_structure": "a calculated one from the Alexandria database"}, "ground_state": {"method": "r²SCAN", "program": "our DFT code", "energy_above_hull_meV_per_atom": 89, "magnetic_order": "none"}, "run_times": {"this_property": ["Our DFT code, r²SCAN single point with Bader charges (7 atoms, 800 k-points): 40 s on 4 vCPUs (Intel Xeon)."]}}